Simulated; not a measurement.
{"formula": "TiVCu", "space_group": "P4/nmm", "property": "altermagnetism and spin splitting", "method": {"name": "r²SCAN", "program": "dft", "known_error": "Its classing of a given order agreed with a second analysis for all 137 antiferromagnets in our tests, so it is as sure as the calculated order and structure."}, "notes": ["In the calculated order, spins are opposed in half of the V–V pairs at 2.60 Å and in all at 3.11 Å. The real crystal's pattern can be another.", "The remaining notes are on the crystal's structure and ground state.", "r²SCAN can give a metal moments that are too large, or that the real one lacks, and can choose the wrong order."], "caution": "The crystal's structure or ground state is in some doubt; see the notes after the results.", "values": {"is_altermagnet": false, "largest_spin_moment_within_a_sphere_μB": 1.11}, "structure": {"origin_choice": 2, "cell": {"a": 3.108, "c": 8.7}, "sites": [["Ti", "2c", 0.25, 0.25, 0.2382], ["V", "2c", 0.25, 0.25, 0.5802], ["Cu", "2c", 0.25, 0.25, 0.9269]], "relaxed_in": "r²SCAN", "starting_structure": "a calculated one from the Alexandria database"}, "ground_state": {"method": "r²SCAN", "program": "dft", "energy_above_hull_meV_per_atom": 0, "magnetic_order": "antiferromagnetic"}, "notes_on_the_results": {"notes": ["It isn't an altermagnet, since a translation takes one spin's atoms to the other's, which makes the two spins' bands the same at every k-point. None of the orders that were searched is one.", "The remaining notes are on the crystal's structure and ground state.", "In its magnetic order, a distortion strains the crystal by up to 0.7%, which is averaged out in the structure that is given."]}}